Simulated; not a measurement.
{"formula": "K2UCl4F2", "space_group": "P-1", "property": "orbital make-up of the electronic states", "method": {"name": "r²SCAN+U (U = 1 eV on uranium), with Löwdin's projections of the states", "program": "dft", "known_error": "We haven't tested it with a U on an f shell, and without a U another choice of orbitals often changes a share by 10 to 60% of itself, and typically moves a centre by 0.1 eV, or by 0.3 for an early metal's d and 0.7 for a metal's p."}, "notes": ["The DFT code projects the states on free atoms' orbitals, made orthogonal by Löwdin's method, and our own script averages over energy, so counts and shares are approximate.", "A shell's centre is the mean energy of the middle 80% of its filled states, over all its element's atoms, and its marks are the means around their 10% and 90% points. Its count includes its share of the bonds, so a formally empty shell has one too.", "What a shell has below the lowest energy that is counted, as in the 2s bands of N, O and F, is left out, so its count can be short.", "Energies are from the valence-band top, and states are counted down to −12 eV, or −17 for K 3p. A shell may have gaps between its marks, so its centre is a mean and needn't be a level. Weight in a distant band can pull a mark far out, and the centre too.", "The U lowers the filled states of the shell that it acts on and raises the empty ones, so these figures depend on its size.", "In reality the 5f states of U are much changed by spin–orbit coupling and by correlation, which are left out, so their figures are only a rough guide.", "The shares of the highest filled and the lowest empty state are means over any states that are degenerate with them. Those within 0.3 eV can differ, since a flatter band nearby can outweigh that state.", "The rest of the states lies in shells that aren't named, such as most elements' outer s, or in no orbital, as between the atoms. Most metals' empty p shells aren't projected on, so their neighbours' counts and shares take in part of that weight.", "The d shell of U is wide enough to take in part of the neighbours' states, so its weight in the filled states can be too high.", "The remaining notes are on the crystal's structure and ground state.", "The ground state's moments on uranium are the spins alone, without the orbital moments that spin–orbit coupling brings. The real moments on uranium, and their order, may be quite different, or they may vanish.", "In our tests on UO₂, CeO₂ and CeF₃, the gap in r²SCAN+U was about 1 to 3 eV too narrow (against the measured gaps in Chen and Kaltsoyannis, J. Phys. Chem. C 126, 11426, 2022; Lukens et al., Chemical Science, 2023; and Itoh et al., Journal of Luminescence, 2009).", "With spin–orbit coupling a gap in r²SCAN+U is usually too narrow, so it needn't be nearer the real one than the gap without.", "r²SCAN+U can choose the wrong magnetic order, or give one to a crystal that really has none."], "caution": "The crystal's structure or ground state is in some doubt; see the notes after the results.", "structure": {"cell": {"a": 5.447, "b": 6.809, "c": 6.862, "alpha": 67.24, "beta": 81.73, "gamma": 82.93}, "sites": [["K", "2i", 0.3231, 0.321, 0.3428], ["U", "1a", 0, 0, 0], ["Cl", "2i", 0.203, 0.8322, 0.3714], ["Cl", "2i", 0.2209, 0.367, 0.8647], ["F", "2i", 0.2927, 0.8775, 0.8377]], "relaxed_in": "r²SCAN+U (U = 1 eV on uranium)", "starting_structure": "a calculated one from the Alexandria database"}, "values": {"filled_shells": {"K 3p": {"electrons_per_atom": 6.0, "centre_eV": -12.93, "lower_mark_eV": -13.0, "upper_mark_eV": -12.9}, "U 6d": {"electrons_per_atom": 1.4, "centre_eV": -4.08, "lower_mark_eV": -5.5, "upper_mark_eV": -2.6}, "U 5f": {"electrons_per_atom": 2.7, "centre_eV": -1.0, "lower_mark_eV": -4.3, "upper_mark_eV": 0.0}, "Cl 3p": {"electrons_per_atom": 5.5, "centre_eV": -2.62, "lower_mark_eV": -3.6, "upper_mark_eV": -1.9}, "F 2p": {"electrons_per_atom": 5.4, "centre_eV": -4.91, "lower_mark_eV": -5.9, "upper_mark_eV": -4.0}}, "shares_within_0.3_eV_of_the_valence_band_top_percent": {"U 5f": 89, "Cl 3p": 11, "the rest": 1}, "shares_within_0.3_eV_of_the_conduction_band_bottom_percent": {"U 5f": 90, "F 2p": 6, "Cl 3p": 2, "the rest": 2}, "shares_of_the_highest_filled_state_percent": {"U 5f": 81, "Cl 3p": 18, "the rest": 1}, "shares_of_the_lowest_empty_state_percent": {"U 5f": 92, "F 2p": 5, "Cl 3p": 2, "the rest": 2}, "other_spins_edge_below_the_valence_band_top_eV": 1.58, "other_spins_edge_above_the_conduction_band_bottom_eV": 0.65, "top_and_bottom_have_opposite_spins": false}, "ground_state": {"method": "r²SCAN+U", "program": "dft", "energy_above_hull_meV_per_atom": 28, "magnetic_order": "ferromagnetic", "kind_of_order_is_decided_in_this_method": false}, "notes_on_the_results": {"notes": ["The highest energy at which K 3p holds most of the states is −12.82 eV, and the next band begins 6.80 eV above that.", "The remaining notes are on the crystal's structure and ground state.", "The crystal's relaxation began in space group C2/m with 9 atoms in the primitive cell, and didn't keep that symmetry.", "The magnetic order is undecided, since the lowest states are too close to rank with confidence.", "The electrons with a U may settle in several states, and this is the lowest that a search found in this cell. An order of f orbitals can distort a crystal far more here than it really does."]}, "run_times": {"this_property": ["r²SCAN+U single point with density of states (9 atoms, 80 k-points, 891-point k-mesh for the density of states, spin-polarised): 37 s on 16 vCPUs (AMD EPYC)."]}}